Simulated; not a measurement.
{"material": "amorphous Ga₀.₅Si₀.₅O₁.₅N₀.₁₇ on Si", "family": "amorphous insulators on silicon, germanium and other cubic channels", "design": {"channel": "Si", "host": "Si", "guest": "Ga", "share": 0.5, "nitrogen": 0.1}, "what": "one cell of amorphous Ga₀.₅Si₀.₅O₁.₅N₀.₁₇", "formula": "Ga23N7O70Si23", "method": "Quenched from the melt with the learned potential PET-MAD, which also gave the vibrations, and relaxed with its cell in r²SCAN (our DFT code). The gap with vibrations is from one snapshot, so its difference from the gap at rest is noisy. A gap is at Γ. It passes over one filled level for every 20 anions, and up to as many empty ones that are spread over fewer than ten atoms. The optical permittivity is from r²SCAN in VASP.", "check_against_measurements": {"summary": "This method failed its check, against internal photoemission from one group on 12 channels and photoemission from seven groups on silicon. Between channels, a change in the insulator's conduction edge over the channel's valence edge was 0.68 eV off (root mean square), where 0.5 was allowed and predicting no change gives 0.70. A change of insulator was 0.69 eV off for electrons, against 0.64, and 0.87 for holes, against 0.92. Without silica, both were about twice as far off as predicting no change. Against internal photoemission, the conduction edges of insulators other than silica lay 0.5 eV too low on silicon, on average, and 0.5 eV too high on germanium. Barriers for holes were 0.7 eV too high on average, and Al₂O₃'s and HfO₂'s on silicon 0.9 to 2.3 eV too high. Nine of the alloy channels weren't compared, SiGe among them. The channel's gap, which the barrier for electrons subtracts, is unchecked, as are the density, the permittivity and the bonds.", "properties": {}}, "caveats": ["By our own rule, a cell is partly crystallised if its cations' strongest Bragg peak is over half a perfect crystal's. Glassy ones have 0.15 to 0.4 of it, and some lie between.", "The hybrid's gaps of these glasses can miss those of real films by about 2 eV either way. Silica's is 9.9 eV against a measured 8.9 (Afanas'ev and Stesmans, 2000)."], "quench_ps": 13.8, "partly_crystallised": false, "density_g_cm3": 3.316, "optical_permittivity_zz": 2.65, "gap_ev": {"r2scan": 3.507, "hse06": 4.669, "dielectric_dependent_pbe0": 6.688, "dielectric_dependent_pbe0_with_vibrations": 6.428}, "cations": {"Ga": {"anions_around": 4.13, "median_bond_angstrom": 1.858}, "Si": {"anions_around": 4.0, "median_bond_angstrom": 1.629}}, "largest_force_left_ev_angstrom": 0.014, "structure_from_learned_potential": {"lattice_angstrom": [[12.07, 0.0, 0.0], [0.0, 12.07, 0.0], [0.0, 0.0, 12.07]], "sites_fractional": [["Ga", 0.653, 0.5088, 0.4239], ["O", 0.8886, 0.8727, 0.8217], ["O", 0.5755, 0.6113, 0.3453], ["O", 0.7346, 0.2951, 0.5653], ["Si", 0.1274, 0.9554, 0.9921], ["Ga", 0.914, 0.5528, 0.2407], ["O", 0.5051, 0.3436, 0.9011], ["Si", 0.7764, 0.8499, 0.7524], ["Si", 0.8436, 0.9978, 0.5463], ["Si", 0.2132, 0.7289, 0.504], ["Si", 0.01, 0.9141, 0.7833], ["O", 0.8764, 0.4021, 0.7297], ["O", 0.1215, 0.4355, 0.9716], ["O", 0.8937, 0.8977, 0.4636], ["O", 0.1526, 0.6742, 0.612], ["Ga", 0.4784, 0.7779, 0.7769], ["Si", 0.2854, 0.8638, 0.1804], ["O", 0.0156, 0.6859, 0.7746], ["Ga", 0.0548, 0.9312, 0.5034], ["Si", 0.429, 0.0393, 0.7959], ["N", 0.154, 0.0988, 0.9502], ["Si", 0.6901, 0.4701, 0.1118], ["O", 0.0209, 0.0427, 0.7688], ["O", 0.2738, 0.7286, 0.1897], ["O", 0.7426, 0.0266, 0.9626], ["O", 0.6827, 0.454, 0.9788], ["O", 0.2975, 0.4802, 0.8297], ["O", 0.7871, 0.4917, 0.3542], ["O", 0.9972, 0.2495, 0.777], ["O", 0.5718, 0.4545, 0.1667], ["O", 0.3266, 0.2166, 0.4946], ["O", 0.7839, 0.8157, 0.0446], ["O", 0.0178, 0.9895, 0.0653], ["Si", 0.0293, 0.7144, 0.6432], ["O", 0.5069, 0.7057, 0.0926], ["O", 0.0105, 0.2401, 0.1628], ["O", 0.372, 0.0154, 0.3976], ["N", 0.5183, 0.7277, 0.6374], ["O", 0.7841, 0.9459, 0.6554], ["Ga", 0.387, 0.3435, 0.8144], ["Si", 0.4548, 0.8144, 0.5448], ["O", 0.2268, 0.1284, 0.2698], ["O", 0.1552, 0.0396, 0.4596], ["Si", 0.6325, 0.3795, 0.8769], ["Ga", 0.6633, 0.1211, 0.8813], ["Ga", 0.8077, 0.3495, 0.3116], ["O", 0.4132, 0.9075, 0.8096], ["Ga", 0.7354, 0.4151, 0.6539], ["Ga", 0.2195, 0.6076, 0.2818], ["Si", 0.5343, 0.8282, 0.1416], ["O", 0.3206, 0.7988, 0.5466], ["O", 0.1729, 0.3526, 0.2616], ["O", 0.4961, 0.9358, 0.583], ["O", 0.0162, 0.3202, 0.5686], ["O", 0.2225, 0.9175, 0.2837], ["Ga", 0.9154, 0.3466, 0.0919], ["O", 0.4381, 0.6581, 0.8575], ["O", 0.2214, 0.6836, 0.8384], ["Si", 0.0555, 0.2962, 0.2834], ["Ga", 0.4557, 0.2784, 0.4327], ["O", 0.2296, 0.9054, 0.0639], ["O", 0.033, 0.8571, 0.6555], ["O", 0.3769, 0.3133, 0.6706], ["O", 0.8751, 0.7005, 0.2865], ["Ga", 0.4711, 0.45, 0.2764], ["Ga", 0.7594, 0.7366, 0.1711], ["O", 0.3524, 0.5348, 0.2339], ["Ga", 0.0239, 0.1384, 0.046], ["Ga", 0.8619, 0.2766, 0.8444], ["N", 0.1007, 0.8685, 0.8814], ["O", 0.939, 0.6807, 0.551], ["O", 0.9561, 0.393, 0.2901], ["O", 0.6416, 0.4493, 0.7642], ["Si", 0.0024, 0.3585, 0.6924], ["O", 0.1018, 0.4302, 0.7491], ["Si", 0.2754, 0.1781, 0.9594], ["O", 0.7067, 0.7409, 0.4574], ["Si", 0.7029, 0.8981, 0.9778], ["Ga", 0.4741, 0.0519, 0.4969], ["N", 0.6363, 0.8066, 0.2415], ["Si", 0.3125, 0.2043, 0.6267], ["O", 0.2988, 0.5807, 0.0135], ["O", 0.372, 0.1024, 0.9031], ["O", 0.7562, 0.5831, 0.1467], ["Ga", 0.1205, 0.1533, 0.7947], ["O", 0.0868, 0.579, 0.2168], ["Ga", 0.3836, 0.6345, 0.1227], ["Ga", 0.6608, 0.681, 0.6083], ["O", 0.7729, 0.3627, 0.1542], ["Ga", 0.085, 0.5503, 0.0636], ["N", 0.2408, 0.2768, 0.8588], ["Ga", 0.067, 0.1793, 0.5206], ["O", 0.0315, 0.2098, 0.3782], ["O", 0.4961, 0.7966, 0.4178], ["O", 0.9246, 0.2434, 0.9807], ["O", 0.0619, 0.6786, 0.9934], ["Si", 0.3198, 0.6077, 0.885], ["O", 0.9661, 0.0588, 0.5576], ["O", 0.9431, 0.4931, 0.0934], ["Si", 0.0994, 0.7251, 0.8767], ["O", 0.7688, 0.7306, 0.6971], ["O", 0.5831, 0.9018, 0.0401], ["O", 0.5562, 0.0778, 0.7926], ["O", 0.6768, 0.8577, 0.8462], ["Si", 0.2475, 0.0303, 0.3557], ["O", 0.5305, 0.4161, 0.4169], ["O", 0.4106, 0.3062, 0.2873], ["O", 0.6978, 0.5372, 0.5664], ["Ga", 0.2849, 0.2559, 0.2209], ["O", 0.4185, 0.8871, 0.1793], ["O", 0.3064, 0.233, 0.0736], ["Ga", 0.8637, 0.7463, 0.4362], ["O", 0.1768, 0.1824, 0.6475], ["O", 0.2474, 0.6298, 0.4231], ["O", 0.118, 0.8072, 0.4498], ["Si", 0.1797, 0.4068, 0.8575], ["O", 0.3672, 0.0928, 0.6842], ["Si", 0.6034, 0.7416, 0.3612], ["Si", 0.6938, 0.1999, 0.4794], ["N", 0.7137, 0.2618, 0.8631], ["O", 0.7326, 0.235, 0.3552], ["N", 0.5562, 0.1763, 0.4833], ["O", 0.7553, 0.0806, 0.4968]]}, "structure_after_r2scan": {"lattice_angstrom": [[11.792, -0.099, -0.128], [-0.099, 12.129, 0.011], [-0.128, 0.011, 12.143]], "sites_fractional": [["Ga", 0.6561, 0.5112, 0.4209], ["O", 0.8876, 0.8709, 0.8262], ["O", 0.5814, 0.6117, 0.3372], ["O", 0.7409, 0.2964, 0.5669], ["Si", 0.1249, 0.9571, 0.9956], ["Ga", 0.9137, 0.5523, 0.2422], ["O", 0.5038, 0.3434, 0.9069], ["Si", 0.7727, 0.849, 0.7553], ["Si", 0.84, 0.9976, 0.5501], ["Si", 0.2092, 0.7328, 0.5052], ["Si", 0.0106, 0.9141, 0.7864], ["O", 0.8764, 0.4048, 0.7279], ["O", 0.1184, 0.4419, 0.9674], ["O", 0.8888, 0.8988, 0.4677], ["O", 0.1552, 0.6786, 0.6161], ["Ga", 0.483, 0.7783, 0.7737], ["Si", 0.2867, 0.8646, 0.1853], ["O", 0.0178, 0.6867, 0.7789], ["Ga", 0.0521, 0.9327, 0.5071], ["Si", 0.4283, 0.0372, 0.7821], ["N", 0.1502, 0.1001, 0.9536], ["Si", 0.6874, 0.4722, 0.1097], ["O", 0.017, 0.0425, 0.7717], ["O", 0.2762, 0.7293, 0.1886], ["O", 0.7503, 0.0247, 0.9593], ["O", 0.689, 0.4536, 0.9775], ["O", 0.3007, 0.483, 0.83], ["O", 0.7937, 0.4916, 0.3555], ["O", 0.9957, 0.25, 0.7719], ["O", 0.5614, 0.4632, 0.1541], ["O", 0.3158, 0.2324, 0.4905], ["O", 0.7832, 0.8135, 0.0459], ["O", 0.0105, 0.9881, 0.0624], ["Si", 0.0298, 0.716, 0.6487], ["O", 0.5095, 0.7148, 0.094], ["O", 0.9934, 0.2287, 0.1666], ["O", 0.3736, 0.0261, 0.4057], ["N", 0.5138, 0.7227, 0.6351], ["O", 0.7819, 0.9443, 0.6586], ["Ga", 0.3852, 0.3452, 0.8159], ["Si", 0.4565, 0.8121, 0.5411], ["O", 0.2256, 0.1177, 0.2628], ["O", 0.1544, 0.0382, 0.4589], ["Si", 0.6326, 0.3785, 0.8776], ["Ga", 0.667, 0.1201, 0.8819], ["Ga", 0.8085, 0.3486, 0.3154], ["O", 0.4097, 0.9065, 0.7944], ["Ga", 0.7308, 0.4157, 0.6535], ["Ga", 0.2206, 0.6132, 0.2827], ["Si", 0.538, 0.8358, 0.1452], ["O", 0.3182, 0.8089, 0.5431], ["O", 0.1732, 0.3406, 0.2411], ["O", 0.5142, 0.9285, 0.577], ["O", 0.0157, 0.3194, 0.5661], ["O", 0.2264, 0.9099, 0.2926], ["Ga", 0.9061, 0.3419, 0.0945], ["O", 0.4483, 0.6612, 0.8597], ["O", 0.2277, 0.686, 0.8463], ["Si", 0.0548, 0.289, 0.2787], ["Ga", 0.4533, 0.2764, 0.4274], ["O", 0.2275, 0.9105, 0.0721], ["O", 0.0332, 0.858, 0.6602], ["O", 0.3819, 0.3078, 0.6756], ["O", 0.8771, 0.7008, 0.2904], ["Ga", 0.4695, 0.4449, 0.27], ["Ga", 0.7603, 0.7375, 0.1745], ["O", 0.3518, 0.5375, 0.2389], ["Ga", 0.0171, 0.1369, 0.045], ["Ga", 0.863, 0.2829, 0.8416], ["N", 0.1049, 0.8699, 0.8844], ["O", 0.9348, 0.6797, 0.5579], ["O", 0.9593, 0.388, 0.2895], ["O", 0.6377, 0.4467, 0.764], ["Si", 0.0017, 0.3591, 0.6882], ["O", 0.1038, 0.4317, 0.7451], ["Si", 0.2762, 0.1761, 0.9539], ["O", 0.7069, 0.7398, 0.4606], ["Si", 0.7041, 0.8981, 0.9786], ["Ga", 0.474, 0.0537, 0.5147], ["N", 0.6413, 0.8119, 0.2461], ["Si", 0.3133, 0.2064, 0.6199], ["O", 0.3108, 0.5756, 0.0148], ["O", 0.361, 0.103, 0.8784], ["O", 0.7565, 0.5843, 0.1486], ["Ga", 0.1183, 0.1547, 0.7951], ["O", 0.0842, 0.5794, 0.2174], ["Ga", 0.3901, 0.634, 0.1274], ["Ga", 0.6592, 0.6787, 0.6074], ["O", 0.7639, 0.3634, 0.159], ["Ga", 0.0794, 0.5495, 0.0637], ["N", 0.237, 0.2806, 0.8616], ["Ga", 0.0673, 0.1799, 0.5211], ["O", 0.0379, 0.2077, 0.3782], ["O", 0.491, 0.7873, 0.4147], ["O", 0.926, 0.2482, 0.9776], ["O", 0.0658, 0.6804, 0.9977], ["Si", 0.3285, 0.6083, 0.8884], ["O", 0.966, 0.0599, 0.5611], ["O", 0.9384, 0.4878, 0.0948], ["Si", 0.1037, 0.727, 0.8817], ["O", 0.7647, 0.7294, 0.7031], ["O", 0.5857, 0.9101, 0.0439], ["O", 0.5585, 0.0758, 0.7898], ["O", 0.6705, 0.8564, 0.8476], ["Si", 0.2474, 0.0278, 0.3575], ["O", 0.5338, 0.4143, 0.409], ["O", 0.4124, 0.3002, 0.2804], ["O", 0.6954, 0.5364, 0.5656], ["Ga", 0.287, 0.243, 0.2104], ["O", 0.4219, 0.8934, 0.1844], ["O", 0.3251, 0.2189, 0.068], ["Ga", 0.867, 0.7463, 0.4386], ["O", 0.1783, 0.1784, 0.6489], ["O", 0.242, 0.635, 0.4248], ["O", 0.1066, 0.806, 0.4535], ["Si", 0.1789, 0.4108, 0.8573], ["O", 0.3779, 0.0893, 0.6601], ["Si", 0.6042, 0.7414, 0.3608], ["Si", 0.6928, 0.2016, 0.4832], ["N", 0.7127, 0.262, 0.8624], ["O", 0.7303, 0.235, 0.359], ["N", 0.5526, 0.1806, 0.4908], ["O", 0.7508, 0.0816, 0.5024]]}, "run_times": ["r²SCAN and HSE06 on the channel's crystal in our DFT code (8 atoms): 26 s on 16 vCPUs (Intel Xeon).", "melt, quench and vibrations of the glass with PET-MAD, 6 runs (123 atoms): 1,172 to 3,433 s each on 4 vCPUs (AMD EPYC, Intel Xeon).", "r²SCAN relaxation of the glass in our DFT code, 6 runs (123 atoms): 211 to 495 s each on 16 vCPUs (AMD EPYC, Intel Xeon).", "levels of the glass in our DFT code, once with HSE06 and twice with dielectric-dependent PBE0, 6 runs (123 atoms): 395 to 811 s each on 16 vCPUs (AMD EPYC, Intel Xeon).", "melt and quench of the insulator on the channel with PET-MAD, 10 runs (237 atoms): 650 to 1,381 s each on 16 vCPUs (AMD EPYC, Intel Xeon).", "r²SCAN relaxation of the stack in our DFT code, 10 runs (237 atoms): 126 to 229 s each on 16 vCPUs (AMD EPYC, Intel Xeon)."]}